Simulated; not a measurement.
{"formula": "BiTeS", "space_group": "C2/m", "property": "Seebeck coefficient against doping and temperature", "of": {"carriers": "holes"}, "method": {"name": "Boltzmann equation at a constant relaxation time, on r²SCAN's bands with spin–orbit coupling and without rVV10", "program": "The DFT code and BoltzTraP2 26.3.1", "known_error": "In our tests on six undoped semimetals at 300 K, it had the wrong sign in four, and missed the measured coefficients by 9 to 177 μV/K. In later tests with the DFT code on ScAs and WSi₂, whose bands overlap by over 1 eV, it had the right signs, and missed their small coefficients by up to 7 μV/K. Our only test on a doped crystal whose bands overlap by over 0.1 eV in r²SCAN was Cu₃SbSe₄, which is really a semiconductor, and there it missed measured coefficients by up to 340 μV/K."}, "notes": ["BoltzTraP2 interpolated the bands from 746 k-points that symmetry leaves distinct, and misses further points near the edges by about 4 meV.", "Each mass is that of one parabolic band with as many holes and the same conductivity or Seebeck coefficient. Those are of the holes alone, and count the undoped crystal's own among them.", "The values without an axis are for grains of all orientations side by side. In so low a symmetry the axes are the conductivity's principal ones, which are found anew at each doping and temperature.", "While one sign of carrier conducts, the coefficient depends on how the relaxation time changes with energy, and not on its length. The second set of values has scattering in proportion to the density of states, which in doped crystals missed measurements by more, nearly always falling short, and sometimes had the wrong sign. Among undoped semimetals it had the measured sign in CoSi, NbP, NbAs, TaAs and ScAs, but on r²SCAN's bands not in Fe₂VAl.", "Doping only moves the Fermi level in the static crystal's bands, which is crude at 10²¹ per cm³. Phonon drag and polarons are left out, and whether the crystal can be so doped or so heated isn't calculated."], "caution": "Some of these results are doubtful; see the notes after them.", "values": {"net_doping_per_cm3": [1e+18, 1e+19, 1e+20, 1e+21], "seebeck_coefficient_microvolt_per_K": {"300 K": [-77, -74, -32, 19], "600 K": [-111, -109, -85, 39], "900 K": [-116, -116, -105, 42]}, "seebeck_coefficient_with_scattering_by_density_of_states_microvolt_per_K": {"300 K": [-10, -8, -10, -4], "600 K": [-55, -54, -47, -23], "900 K": [-90, -90, -86, -52]}, "seebeck_coefficient_by_axis_microvolt_per_K": {"best conducting": {"300 K": [-118, -118, -96, 11], "600 K": [-165, -166, -172, 27], "900 K": [-168, -169, -177, 44]}, "second": {"300 K": [46, 46, 39, 32], "600 K": [79, 78, 71, 54], "900 K": [100, 99, 92, 20]}, "third": {"300 K": [1, 2, 15, 20], "600 K": [19, 20, 32, 57], "900 K": [44, 45, 54, 91]}}, "conductivity_over_relaxation_time_1e18_per_ohm_m_s": {"300 K": [24, 24, 17, 31], "600 K": [32, 31, 25, 31], "900 K": [42, 41, 35, 31]}, "conductivity_over_relaxation_time_by_axis_1e18_per_ohm_m_s": {"best conducting": {"300 K": [54, 50, 26, 53], "600 K": [73, 70, 46, 51], "900 K": [100, 97, 76, 47]}, "second": {"300 K": [15, 16, 21, 29], "600 K": [18, 18, 22, 29], "900 K": [20, 20, 23, 33]}, "third": {"300 K": [4.3, 4.3, 4.7, 12], "600 K": [4.9, 4.9, 5.2, 12], "900 K": [5.5, 5.5, 5.9, 12]}}, "undoped_seebeck_coefficient_microvolt_per_K": {"300 K": -77, "600 K": -111, "900 K": -116}, "undoped_seebeck_coefficient_with_scattering_by_density_of_states_microvolt_per_K": {"300 K": -10, "600 K": -55, "900 K": -90}, "undoped_seebeck_coefficient_by_axis_microvolt_per_K": {"best conducting": {"300 K": -118, "600 K": -165, "900 K": -168}, "second": {"300 K": 46, "600 K": 79, "900 K": 100}, "third": {"300 K": 1, "600 K": 19, "900 K": 44}}, "undoped_conductivity_over_relaxation_time_1e18_per_ohm_m_s": {"300 K": 25, "600 K": 32, "900 K": 42}, "undoped_conductivity_over_relaxation_time_by_axis_1e18_per_ohm_m_s": {"best conducting": {"300 K": 54, "600 K": 74, "900 K": 100}, "second": {"300 K": 15, "600 K": 18, "900 K": 20}, "third": {"300 K": 4.3, "600 K": 4.9, "900 K": 5.5}}, "undoped_carriers_of_each_sign_per_cm3": {"300 K": 8.3e+19, "600 K": 1.2e+20, "900 K": 1.7e+20}, "fermi_level_below_the_valence_band_top_eV": {"300 K": [0.16, 0.16, 0.21, 0.47], "600 K": [0.17, 0.18, 0.21, 0.46], "900 K": [0.18, 0.18, 0.21, 0.44]}, "conductivity_mass_in_electron_masses": {"300 K": [0.36, 0.36, 0.39, 0.9], "600 K": [0.42, 0.42, 0.45, 0.93], "900 K": [0.52, 0.53, 0.56, 0.98]}, "seebeck_mass_in_electron_masses": {"300 K": [0.41, 0.41, 0.41, 0.63], "600 K": [0.45, 0.45, 0.47, 0.73], "900 K": [0.53, 0.53, 0.56, 0.82]}, "highest_power_factor_over_relaxation_time_1e10_W_per_m_K2_s": {"300 K": 2.0, "600 K": 4.8, "900 K": 5.3}, "doping_at_that_power_factor_per_cm3": {"300 K": 5e+20, "600 K": 1e+21, "900 K": 1e+21}, "seebeck_coefficient_at_that_power_factor_microvolt_per_K": {"300 K": 30, "600 K": 39, "900 K": 42}, "overlap_of_these_bands_eV": 0.32}, "structure": {"cell": {"a": 15.265, "b": 4.265, "c": 5.859, "beta": 107.04}, "sites": [["Bi", "4i", 0.1609, 0, 0.2548], ["Te", "4i", 0.4887, 0, 0.7268], ["S", "4i", 0.214, 0, 0.7155]], "relaxed_in": "r²SCAN+rVV10", "starting_structure": "a calculated one from the Alexandria database"}, "ground_state": {"method": "r²SCAN+rVV10", "program": "dft", "energy_above_hull_meV_per_atom": 53, "magnetic_order": "none"}, "notes_on_the_results": {"notes": ["The undoped crystal's own electrons and holes change the coefficient by 10 μV/K or more up to 10²⁰ per cm³ at 300 K, up to 10²⁰ at 600 K and up to 10²¹ at 900 K, and the second set's often at heavier doping and lower temperature too. Those values, of which some even have their sign reversed, hang on the overlap, and on giving electrons and holes the same relaxation time. r²SCAN can close a real gap. HSE06 gives these bands no gap.", "The bands have an overlap of 0.32 eV, against an overlap of 0.18 eV without spin–orbit coupling. A narrow gap or an overlap can change much with the method, and these results with it.", "Within 0.3 eV of their top, the valence bands have maxima at Γ (one valley).", "If the real crystal has a gap, even HSE06 may leave it too narrow or closed, since the structure was relaxed without one, which can move the bonds that set it.", "The undoped values hang on the overlap, and the coefficient above all on the assumption that electrons and holes have the same relaxation time.", "The highest power factor is sought among the dopings of 10¹⁷ to 10²¹ per cm³ that give the coefficient the carriers' own sign, and leave the Fermi level within 0.5 eV of the overlap. At 600 and 900 K it is still rising at one of those limits. At 300, 600 and 900 K its coefficient is under 100 μV/K in size, so the carriers' own conduction of heat would leave a poor thermoelectric.", "The remaining notes are on the crystal's structure and ground state.", "The ground state's bands, in r²SCAN+rVV10, touch or overlap only slightly, and that functional can close a real gap.", "Spin–orbit coupling takes the ground state's density of states at the Fermi level from 0.05 to 0.07 per eV per atom."]}, "run_times": {"this_property": ["r²SCAN single point, 2 runs (6 atoms): 7 s (64 k-points) and 21 s (540 k-points) on 4 vCPUs (AMD EPYC).", "r²SCAN single point with band energies, 2 runs (6 atoms, 240 k-points): 13 s (bands at 372 k-points) and 21 s (bands at 1,215 k-points) on 16 vCPUs (AMD EPYC).", "r²SCAN single point with band energies (6 atoms, 240 k-points, bands at 10 k-points): 20 s on 4 vCPUs (AMD EPYC).", "r²SCAN+SOC single point with band energies, 4 runs (6 atoms, 315 k-points): from 17 s (bands at 58 k-points) to 38 s (bands at 243 k-points) on 16 vCPUs (AMD EPYC), summing to 2.0 min.", "BoltzTraP2, band interpolation and Boltzmann transport (6 atoms, 5 bands, 746 irreducible k-points): 30 s on 4 vCPUs (AMD EPYC).", "BoltzTraP2, band interpolation and search for valleys (6 atoms, 5 bands, 746 irreducible k-points): 28 s on 4 vCPUs (AMD EPYC).", "Together these used 49 vCPU-minutes."]}}